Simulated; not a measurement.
{"formula": "Ta4Nb5Pd2", "space_group": "P-1", "property": "Bader charges", "method": {"name": "r²SCAN, with Bader's analysis of the density", "program": "our DFT code", "known_error": "In our tests on over 100 crystals, our DFT code's and VASP's mean charges of an element differed by 0.01 e in the median, and by about 0.3 e at most, in perchlorates, where our DFT code's match a calculation with all the electrons."}, "notes": ["Sites are numbered by element in the order of the structure's list, and are given only where an element's atoms differ by 0.05 e or more.", "A Bader charge is not an oxidation state: in a salt it's usually smaller, and in an alloy it also counts how the atoms share the space.", "Our own script averages the atoms' charges, and gives any maximum of the density on a bond between two like atoms of a non-metal or metalloid to those atoms.", "Electrons between the atoms, as in an electride, count as an atom's unless the density has a maximum there.", "The values leave out spin–orbit coupling."], "values": {"mean_charges_e": {"Ta": 0.21, "Nb": 0.25, "Pd": -1.05}, "charges_of_unlike_sites_e": {"Ta1": 0.28, "Ta2": 0.14, "Nb1": 0.32, "Nb2": 0.22, "Nb3": 0.25}, "mean_basin_volumes_Å3": {"Ta": 17.3, "Nb": 16.6, "Pd": 19.2}}, "structure": {"cell": {"a": 2.789, "b": 7.144, "c": 9.704, "alpha": 92.09, "beta": 95.64, "gamma": 97.22}, "sites": [["Ta", "2i", 0.1846, 0.6415, 0.9128], ["Ta", "2i", 0.2642, 0.4561, 0.3655], ["Nb", "1a", 0, 0, 0], ["Nb", "2i", 0.1032, 0.8207, 0.4583], ["Nb", "2i", 0.4416, 0.0942, 0.2683], ["Pd", "2i", 0.3712, 0.2781, 0.8153]], "relaxed_in": "r²SCAN", "starting_structure": "a calculated one from the Alexandria database"}, "ground_state": {"method": "r²SCAN", "program": "our DFT code", "energy_above_hull_meV_per_atom": 79, "magnetic_order": "none"}, "run_times": {"this_property": ["Our DFT code, r²SCAN single point with Bader charges (11 atoms, 540 k-points): 31 s on 16 vCPUs (AMD EPYC)."]}}